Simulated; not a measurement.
{"formula": "Ba5Ga2Sb", "space_group": "I4/mcm", "property": "a calculation that gave no result", "of": {"calculation": "magnetocrystalline anisotropy", "settings": {"functional": "r2SCAN", "self-consistent": false}}, "method": {"name": "magnetocrystalline anisotropy, for the crystal as relaxed in r²SCAN", "program": "dft"}, "caution": "The crystal's structure or ground state is in some doubt; see the notes after the results.", "structure": {"cell": {"a": 8.947, "c": 16.24}, "sites": [["Ba", "4c", 0, 0, 0], ["Ba", "16l", 0.1781, 0.6781, 0.1434], ["Ga", "8h", 0.3983, 0.8983, 0], ["Sb", "4a", 0, 0, 0.25]], "relaxed_in": "r²SCAN", "starting_structure": "a calculated one from the Alexandria database"}, "ground_state": {"method": "r²SCAN", "program": "dft", "energy_above_hull_meV_per_atom": 0, "magnetic_order": "ferromagnetic", "kind_of_order_is_decided_in_this_method": false}, "notes_on_the_results": {"notes": ["The anisotropy is not settled, since the spins' response to spin–orbit coupling could not be solved.", "The remaining notes are on the crystal's structure and ground state.", "The magnetic order is undecided, since the lowest states are too close to rank with confidence. DFT often gives a metal weak moments that the real one lacks, so this one's may not be real."]}, "run_times": {"this_calculation": ["r²SCAN single point with force-theorem magnetic anisotropy, stopped by an error (16 atoms, 75 k-points, spin-polarised): 74 s on 16 vCPUs (AMD EPYC)."]}}